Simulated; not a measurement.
{"film": "NiAl", "face": "NiAl(110)", "precursor": "Ni(CH2CHCH2)Cp", "co_reactants": ["AlI3", "H2"], "abbreviations": {"CpH": "cyclopentadiene, C5H6", "Cp": "cyclopentadienyl, C5H5"}, "about": "A calculated cycle of thermal atomic layer deposition (ALD), in growth on one face of the film itself, so it says nothing of nucleation on another material. Its values are calculated, and use a measurement only where they say so. The precursor and the process may never have been tried, and volatility wasn't calculated. * marks an adsorbed species, (g) a gas and (s) a solid. Formulas show which atoms are joined, and no multiple bonds.", "caveat": "In rev-vdW-DF2's tests of this slab with Cl, CO and an adatom, a finer k-mesh than the energies' moved an energy of adsorption by up to 0.02 eV (1.2%), a wider cell (where the site was the same) by 0.01 eV (1.1%), and more held layers by 0.04 eV (2.9%), where the percentages are of those energies' mean size.", "series": ["Thermal ALD on NiAl(110) with AlI3 and then H2, in which the metal's precursor changes", "Thermal ALD on NiAl(110) from Ni(CH2CHCH2)Cp, in which the co-reactant changes", "Thermal ALD from Ni(CH2CHCH2)Cp and AlI3 and then H2, in which the film or its face changes"], "conditions": "Ni(CH2CHCH2)Cp at 10 Pa for 2 s, then AlI3 at 100 Pa for 10 s, then H2 at 100 Pa for 10 s, each followed by 5 s in vacuum. Single AlI3 units are in equilibrium with larger molecules, which are taken to land as such units with no barrier.", "method": {"slab": "The slab was cut from the crystal at rev-vdW-DF2's lattice (a = 2.881 Å), and is 6.2 Å thick, with its lowest 50% of atoms held and Al and Ni outermost. In rev-vdW-DF2 it had the lowest surface energy of 8 endings of 5 low-index faces that aren't polar, each in its smallest cell, at chemical potentials midway between those of the film's equilibria with its two neighbouring solids.", "dft": "Plane-wave PAW DFT in our DFT code. Each adsorbed fragment and each step was calculated alone on a slab about 11 to 14 Å wide. Learned potentials proposed poses and paths, and rev-vdW-DF2 gave the structures and the adsorbates' harmonic vibrations. r²SCAN+rVV10, optB88-vdW and RPBE are single points on those. optB88-vdW is close kin to rev-vdW-DF2, so their agreement shows little. RPBE has no dispersion, and can leave a molecule unbound on those structures, which acts as a false barrier to its landing, so its kinetics means little for bulky precursors.", "network": "The steps were listed by rule: the loss of each ligand, the scissions of small fragments, chosen transfers of H and of ligands, and the ways to volatile products. A step outside that list may be faster. A metal complex or silane that any of our cycles doses is taken only in the pose in which it lands, even where a step makes it on the face. Some have a form that is lower by 0.2 to about 2 eV, so such a step can be far too slow. A larger ligand breaks down only by the one or two routes that a rough search with the learned potential PET-MAD found easiest, and takes H in one order. That choice matters: for one Ru precursor, adding other cycles' carbon fragments cut the growth 7 to 600 times, and the precursor's own deposition thousands of times. The co-reactant by itself runs on all this cycle's steps, which depend on the precursor's ligands, so its own deposit, and whether growth counts as self-limited, can differ greatly between cycles on one face.", "rates": "Harmonic transition-state theory, on the adsorbates' own modes less a saddle's lowest, with those under 50 cm⁻¹ raised to that, and ideal gases with their full entropy. There's no tunnelling, and equivalent paths count once. Diffusion and a molecule's landing in its adsorbed state are assumed to have no barrier. An atom joins or leaves a solid, with no barrier, as a bare adatom. On a flat face a lone one usually lies well above the solid, so the last ligand may leave more easily at a real step or island. A metal atom can also do so with one of the face's O, as at a kink, and in a further run with one halogen. Either can give etching, which may or may not be real. Where DFT's layers of a compound film's own elements, or of Al or Zn, gather into islands, atoms also pass straight between those and the solids, which can speed etching as well as growth, though a step's values are a lone adatom's. Other atoms first have to leave theirs.", "simulation": "Our own mean-field rate equations, with 15 sites a nm² and nothing fitted to measurements, ran from the clean face for up to 100 cycles. Residues can go on building up for thousands, so even a growth that isn't marked as still changing may later fall, or stop. By-products never return, one with a metal, Si or B but no C or H leaves no faster than its vapour pressure in that functional allows (where it isn't also a reactant, and the calculated solids and 100 Pa of O2 can make it up; RPBE's is often many powers of ten above the others', and can give false etching), and the face keeps its structure. In a cycle, residues stay on top and block the face, and a solid that their chemical potentials favour is only noted. The precursor was also run by itself, on the steps that all its cycles on this face share, and once more with its metal's carbides, nitrides, oxides and phosphides free to grow and one atomic layer of the film within reach. Any carbon of its own can also become graphite, with no barrier, in a third such run, and in no other. In those three its own O, and its N except on a nitride, are crowded as its other fragments are. No other solid has a surface of its own, so the model can miss the growth of an oxide that ends a real window. The cycles ended sooner only where they repeated exactly, or were very slow to integrate. Any others are marked as still changing if their deposit varied by over 5% plus 0.005 atoms a nm² in the last 30, unless they swing. A swing's mean can depend on the time steps. The metal and each calculated compound of the film's two elements can grow, with no barrier to nucleation or to mixing, though a bare metal atom reaches a compound only through its pure solid, and one atomic layer of the earlier film can react in each cycle, or in the whole of a reactant's run by itself. Many windows rest on that depth. Bare foreign adatoms that are under 1e-20 a site name no solid, unless the face also holds islands of them, or bare carbon chains.", "crowding": "A fragment's binding weakens as in DFT's layers of it, or of one with the same two or more atoms other than H, and steeply beyond the densest, which a small cell can make too sharp for a large ligand. Any other, and NH3, is raised by the layer's spreading pressure times its van der Waals footprint, and if it's volatile by at most its binding. Any attraction in DFT's layers is left out, unless single atoms gather into islands. A gas with a calculated vapour pressure counts as volatile above 1e-4 Pa, a sharp switch that can itself start or stop the growth. Only this cycle's own layers lend their curves, so another cycle on this face may crowd the same fragment differently. A molecule that may lie on top of the layer takes almost no room, so one that evaporates slowly can pile up past a layer. A metal complex's saddle is raised as its reactants are, and any other by the mean of its two sides. There are no hydrogen bonds between unlike species, so NH3 and H2O are hindered too much. In 5678 of our rev-vdW-DF2 calculations of a fragment or a saddle in a layer of another, made after this rule was chosen, the mean rise was 0.52 eV, and 0.80 eV by this rule, whose mean error was 0.50 eV (77% of the rises' mean size). 40% of those layers were of O, CO, Cl or F, and 75% on pure metals. A full layer can jam, since a step's products need their whole size in it, which can give a false lack of growth. Growth can be very sensitive to those sizes: making one residue 7% smaller cut one cycle's a hundredfold, and giving fragments that differ only in H their own sizes, in place of one, moved some onsets by over 200 K, in several functionals alike. The model also assumes that H crowds only H, that bare metal atoms crowd only each other, that a co-reactant's own O, N, halogen, Si, B, Al or Zn species crowd only each other (but for O beside a halide or oxide precursor), and that all the rest crowd each other. In DFT's layers those groups do crowd each other. The assumption stands in for a real layer's defects and for reactions on top of it, so the groups' amounts can add up to more than a real face holds. One further run has a single group. Where a layer was calculated in two cells, and its lone fragment binds more strongly in the wider one than in the narrower, that gain is left out, as is any smaller repulsion."}, "checks_against_measurements": ["This model missed our pass mark against published processes (70% of each outcome right, and temperatures within 50 K, better than guessing their median and 75% in order). So did an earlier version, whose cases guided its changes. It ran at its own doses, on flat faces, and is fitted to no case, but wasn't built blind to any. Growth counted, self-limited or not, at any temperature that the paper tried, unless one foreign solid stayed favoured. The figures are rev-vdW-DF2's. Its new cases are too few for a pass. Of 6 processes that grew the metal, it grew it in 3, but all of those are just old cases with one more dose. In 6 that grew an oxide or a nitride, it grew no metal, but nothing else either. For 7 precursors, its temperatures of decomposition were a mean 219 K from the published ones (42% of the absolute temperature; +162 K with its sign), or 120 K (23%; +40 K) if their carbon can become graphite, against 85 K for guessing their median. Many of the published ones are only upper bounds, and one is disputed. On the old cases, which are no test of the changes, it grew the metal in 19 of the 24 that did (RPBE in 4, and rev-vdW-DF2 in 2 if every adsorbate crowds every other), and wrongly in 3 of the 11 that didn't. It was off by 78 K (16%; +58 K) in 18 lowest reported temperatures of growth, against 47 K for guessing, and by 267 K (50%; +255 K) in 8 of decomposition, or 126 K (24%; +37 K) with graphite, against 86 K. Temperatures outside 50 to 650 °C count as those ends, and without graphite 9 of the 15 precursors didn't decompose below 650 °C. Most of the processes that grew the metal burn the ligands of Ru, Rh or Ir, and none confirms the model's growth from a chloride, or of a silicide or an aluminide.", "Against the tabulated enthalpies of 26 whole reactions of 12 precursors (halides, carbonyls and RuO₄), for each molecule of precursor, the mean absolute error was 1.57 eV (47% of the mean size) in rev-vdW-DF2, 1.59 (47%) in r²SCAN+rVV10, 1.94 (57%) in optB88-vdW and 1.76 (52%) in RPBE. Every one was too far uphill in every method, so the methods' spread doesn't show this error. VASP repeated three of them in all but RPBE, and was a further 0.05 to 0.36 eV uphill (2% to 13% of the error). In rev-vdW-DF2, 93 differences between them of over 0.3 eV (5.1 on average) were 15% off, and 95% had the right sign. So rev-vdW-DF2 missed our pass mark (0.5 eV and 15%). For 3 that burn two precursors' ligands, the mean absolute error was 5.53 eV (8.9% of the mean size) in rev-vdW-DF2, 4.46 (7.1%) in r²SCAN+rVV10, 5.67 (9.1%) in optB88-vdW and 4.88 (7.8%) in RPBE. So rev-vdW-DF2 missed our pass mark (the same).", "Against 15 barriers of small molecules on Ru, Rh, Ir and NiAl, derived from measurements (three are those of functionals that match molecular beams, one of them RPBE), the mean absolute error was 0.41 eV (46% of the mean size) in rev-vdW-DF2, 0.50 (55%) in r²SCAN+rVV10, 0.35 (39%) in optB88-vdW and 0.16 (18%) in RPBE. On average rev-vdW-DF2 put the 7 from the gas 0.56 eV (77%) too low, the 5 splittings on the surface 0.29 eV (31%) too low and the 3 recombinations 0.28 eV (22%) too high. In rev-vdW-DF2, 29 differences between them of over 0.2 eV (0.87 on average) were 58% off, and 86% had the right sign. So rev-vdW-DF2 missed our pass mark (0.2 eV and 25%, with differences under 50% off and 85% right in sign). RPBE met it. Trends between faces are barely tested. No measured case had a halogen, a precursor or a large ligand, or was on Mo or a silicide.", "Against 9 binding energies of H, O and small molecules on Ru, Rh and Ir, derived from measurements, the mean absolute error was 0.33 eV (29% of the mean size) in rev-vdW-DF2, 0.49 (43%) in r²SCAN+rVV10, 0.33 (29%) in optB88-vdW and 0.29 (25%) in RPBE. In rev-vdW-DF2, all of them were too strong. RPBE's error is mostly that of NH₃ and two alkanes, which it binds too weakly or not at all. In rev-vdW-DF2, 7 differences between them of over 0.2 eV (0.61 on average) were 25% off, and 100% had the right sign. So rev-vdW-DF2 missed our pass mark (0.2 eV and 25%, with differences under 50% off and 85% right in sign). Trends between faces are barely tested. No measured case had a halogen, a precursor or a large ligand, or was on Mo or a compound."], "this_network": {"fragments": 82, "steps": {"with a saddle": 101, "with no saddle on their lowest proposed path": 7, "with an estimated top": 4, "dropped, since a fragment of theirs falls apart by itself": 1, "left out for want of a value": 1}, "layers": 12, "left_out": ["Al(CH2CHCH2)I2* → AlI2* + CH2CHCH2*"]}, "how_steps_are_given": "Each functional's list is the reaction energy and the barrier (electronic, in eV), and log10 of the rate constant per second at 200, 300 and 400 °C. All are for the bare face, and count from reactants that lie apart, so crowding changes them. A rate is the constant times each reactant's coverage, and a landing's is for one site at its dose's pressure. The bonds and the prefactor are rev-vdW-DF2's, and the prefactor goes with the electronic barrier at 300 °C. The lists of fastest steps rank only scissions, chosen transfers and desorption, and not additions or most other reverse steps, which may be faster.", "cycle": {"simulation": "rev-vdW-DF2's at 350 °C", "outcome": "self-limited growth", "its last cycle's balance for each Ni atom, to two figures, without traces but with side reactions, which an endless supply of gas can make huge": "Ni(CH2CHCH2)Cp(g) + 0.98 AlI3(g) + 0.59 H2(g) → 0.043 Ni5Al3(s) + 0.78 NiAl(s) + 0.061 AlI(g) + 1.5 CpH(g) + 0.053 C2H4(g) + 0.087 C2H2(g) + 0.75 I2(g) + 0.058 CH4(g) + 1.4 HI(g)", "doubt": "For its gases to leave at 350 °C, the model's crowding has to weaken their binding: I2's by at least 1.2 eV. On a real face they may stay, or react in another way.", "route": "One closed route along that cycle's net flows, for one unit of NiAl. Others run beside it, so its net reaction needn't be the balance. On balance this route takes up no H2. It builds more of a large ligand than it takes up, by running that ligand's breakdown backwards. That is unlikely to be real, as the listed steps can make few other large molecules.", "net": {"reaction": "Ni(CH2CHCH2)Cp(g) + AlI3(g) → NiAl(s) + 8/5 CpH(g) + 13/10 I2(g) + 2/5 HI(g)", "electronic energy, and free energy at 200, 300 and 400 °C with each gas at 1 bar, in eV": {"rev-vdW-DF2": [1.21, 0.4, 0.24, 0.09], "r²SCAN+rVV10": [1.54, 0.72, 0.57, 0.42], "optB88-vdW": [1.34, 0.52, 0.37, 0.22], "RPBE": [1.27, 0.45, 0.3, 0.15]}, "agreement": "The functionals agree on the sign at 300 °C, where they differ by up to 0.33 eV, or 89% of its mean size.", "by_other_methods": {"about": "Enthalpy at 298 K, partly from measurement. The gases and the solid's free atoms are in each method, in Gaussians, with rev-vdW-DF2's vibrations. The atoms condense by their elements' measured enthalpies of sublimation (CRC Handbook, 2000), and a compound forms from its elements in rev-vdW-DF2. It has no spin–orbit coupling, whose lowering of a heavy atom would put deposition further downhill. No rate or simulation uses it. Against the tabulated enthalpies of 12 reductions of gaseous halides and oxides by H₂, the mean absolute error was 0.46 eV (20% of the mean size) in ωB97M-V, 0.55 (23%) in ωB97M(2) and 0.35 (15%) in CCSD(T). So ωB97M-V missed our pass mark (0.5 eV and 15%). On the 26 reactions by which the slabs' methods were checked, the mean absolute error was 0.72 eV (21% of the mean size) in ωB97M-V, 0.85 (25%) in ωB97M(2) and 0.32 (9.4%) in CCSD(T). On the 3 that burn ligands, the mean absolute error was 1.68 eV (2.7% of the mean size) in ωB97M-V, 1.68 (2.7%) in ωB97M(2) and 0.32 (2.1%) in CCSD(T) (on the 1 that gave a value). No scored case had Rh or Ir. The double hybrid ωB97M(2) can break down on Ni and Co complexes: it gives 4.0 eV for Ni(CO)4 → Ni + 4 CO, over twice CCSD(T)'s 1.9. No scored case had Co.", "enthalpy_at_25_°C_eV": {"CCSD(T)": 1.96, "ωB97M-V": 0.83, "ωB97M(2)": 2.92}}}, "doses": [{"dose": "Ni(CH2CHCH2)Cp", "sum": "3/2 NiAl(s) + Ni(CH2CHCH2)Cp(g) → 1/2 Ni5Al3(s) + CCHCHCHC* + 7/2 H2(g) + 6/5 C2* + 3/5 C*", "steps": [{"step": "Ni(CH2CHCH2)Cp(g) → Ni(CH2CHCH2)(Cp)*", "rev-vdW-DF2": [-0.6, 0.0, 3.8, 3.8, 3.7], "r²SCAN+rVV10": [-0.67, 0.0, 3.8, 3.8, 3.7], "optB88-vdW": [-0.69, 0.0, 3.8, 3.8, 3.7], "RPBE": [0.18, 0.18, -2.3, -1.8, -1.3]}, {"step": "Ni(CH2CHCH2)(Cp)* → Ni(cyclo[CCHCHCHCH])(CH2CHCH2)* + H*", "rev-vdW-DF2": [-0.82, 0.79, 5.0, 6.2, 7.1], "r²SCAN+rVV10": [-1.05, 0.69, 6.1, 7.1, 7.9], "optB88-vdW": [-0.65, 0.89, 3.9, 5.3, 6.3], "RPBE": [0.15, 1.32, -0.6, 1.6, 3.1], "bonds_at_the_saddle": "C–H 1.47 Å", "log10_prefactor": 13.2}, {"step": "Ni(cyclo[CCHCHCHCH])(CH2CHCH2)* → Ni(CH2CHCH2)* + cyclo[CCHCHCHCH]*", "rev-vdW-DF2": [0.32, 0.72, 6.2, 7.5, 8.4], "r²SCAN+rVV10": [0.38, 0.81, 5.2, 6.7, 7.7], "optB88-vdW": [0.23, 0.62, 7.2, 8.3, 9.1], "RPBE": [0.2, 0.61, 7.3, 8.4, 9.2], "bonds_at_the_saddle": "Ni–C 2.43 Å", "log10_prefactor": 13.8}, {"step": "cyclo[CCHCHCHCH]* → cyclo[CCCHCHCH]* + H*", "rev-vdW-DF2": [0.14, 0.7, 6.8, 8.0, 8.8], "r²SCAN+rVV10": [0.0, 0.71, 6.7, 7.9, 8.7], "optB88-vdW": [0.15, 0.69, 6.9, 8.0, 8.8], "RPBE": [0.01, 0.66, 7.3, 8.3, 9.1], "bonds_at_the_saddle": "C–H 1.69 Å", "log10_prefactor": 14.1}, {"step": "cyclo[CCCHCHCH]* → CCHCHCHC*", "rev-vdW-DF2": [-0.09, 0.7, 6.0, 7.2, 8.1], "r²SCAN+rVV10": [-0.18, 0.76, 5.3, 6.7, 7.6], "optB88-vdW": [-0.06, 0.7, 6.0, 7.3, 8.1], "RPBE": [-0.02, 0.78, 5.2, 6.6, 7.5], "bonds_at_the_saddle": "C–C 2.06 Å", "log10_prefactor": 13.4}, {"step": "Ni(CH2CHCH2)* → Ni(CH2CHCH)* + H*", "rev-vdW-DF2": [0.55, 1.24, 0.4, 2.4, 3.9], "r²SCAN+rVV10": [0.41, 1.19, 1.0, 2.9, 4.3], "optB88-vdW": [0.65, 1.39, -1.2, 1.1, 2.7], "RPBE": [0.95, 1.52, -2.5, 0.0, 1.8], "bonds_at_the_saddle": "C–H 1.62 Å", "log10_prefactor": 13.3}, {"step": "Ni(CH2CHCH)* → Ni* + CH2CHCH*", "rev-vdW-DF2": [0.49, 0.89, 3.6, 5.3, 6.4], "r²SCAN+rVV10": [0.56, 1.04, 2.0, 3.9, 5.3], "optB88-vdW": [0.48, 0.83, 4.2, 5.7, 6.8], "RPBE": [0.56, 0.87, 3.8, 5.4, 6.5], "bonds_at_the_saddle": "Ni–C 2.42 Å", "log10_prefactor": 13.1}, {"step": "CH2CHCH* → CHCHCH* + H*", "rev-vdW-DF2": [0.04, 0.65, 7.4, 8.4, 9.1], "r²SCAN+rVV10": [-0.08, 0.66, 7.2, 8.3, 9.1], "optB88-vdW": [0.07, 0.68, 7.1, 8.2, 9.0], "RPBE": [0.17, 0.71, 6.7, 7.9, 8.7], "bonds_at_the_saddle": "C–H 1.83 Å", "log10_prefactor": 14.1}, {"step": "CHCHCH* → C2H2* + CH*", "rev-vdW-DF2": [0.06, 0.96, 3.2, 4.9, 6.1], "r²SCAN+rVV10": [0.0, 0.92, 3.6, 5.3, 6.4], "optB88-vdW": [0.09, 1.05, 2.2, 4.1, 5.4], "RPBE": [0.0, 0.91, 3.8, 5.4, 6.5], "bonds_at_the_saddle": "C–C 1.90 Å", "log10_prefactor": 13.4}, {"step": "C2H2* → CHC* + H*", "rev-vdW-DF2": [0.48, 1.43, -0.3, 2.1, 3.8], "r²SCAN+rVV10": [0.38, 1.49, -1.0, 1.5, 3.3], "optB88-vdW": [0.51, 1.46, -0.7, 1.8, 3.6], "RPBE": [0.63, 1.56, -1.7, 1.0, 2.9], "bonds_at_the_saddle": "C–H 1.53 Å", "log10_prefactor": 14.7}, {"step": "CH* → C* + H*", "times": "4/5", "rev-vdW-DF2": [0.27, 1.14, 2.3, 4.2, 5.6], "r²SCAN+rVV10": [0.14, 1.1, 2.8, 4.7, 6.0], "optB88-vdW": [0.32, 1.2, 1.7, 3.8, 5.2], "RPBE": [0.41, 1.28, 0.9, 3.1, 4.6], "bonds_at_the_saddle": "C–H 1.72 Å", "log10_prefactor": 14.3}, {"step": "CH* + C* → CHC*", "times": "1/5", "rev-vdW-DF2": [-0.31, 1.16, 0.8, 2.9, 4.4], "r²SCAN+rVV10": [-0.29, 1.27, -0.4, 2.0, 3.7], "optB88-vdW": [-0.31, 1.13, 1.1, 3.2, 4.7], "RPBE": [-0.33, 1.18, 0.6, 2.8, 4.3], "bonds_at_the_saddle": "C–C 2.28 Å", "log10_prefactor": 13.1}, {"step": "CHC* → C2* + H*", "times": "6/5", "rev-vdW-DF2": [0.31, 1.29, 0.7, 2.9, 4.4], "r²SCAN+rVV10": [0.23, 1.29, 0.6, 2.8, 4.4], "optB88-vdW": [0.3, 1.3, 0.5, 2.7, 4.3], "RPBE": [0.36, 1.33, 0.2, 2.5, 4.1], "bonds_at_the_saddle": "C–H 1.44 Å", "log10_prefactor": 14.2}, {"step": "2 H* → H2*", "times": "7/2", "note": "Its top is the highest of several saddles.", "rev-vdW-DF2": [0.57, 0.78, 5.4, 6.9, 7.9], "r²SCAN+rVV10": [0.86, 0.87, 4.4, 6.1, 7.3], "optB88-vdW": [0.44, 0.78, 5.5, 7.0, 8.0], "RPBE": [0.36, 0.74, 5.8, 7.3, 8.3], "bonds_at_the_saddle": "H–H 1.26 Å", "log10_prefactor": 13.8}, {"step": "H2* → H2(g)", "times": "7/2", "rev-vdW-DF2": [0.04, 0.04, 11.8, 11.7, 11.6], "r²SCAN+rVV10": [0.04, 0.04, 11.8, 11.7, 11.6], "optB88-vdW": [0.05, 0.05, 11.6, 11.6, 11.5], "RPBE": [-0.01, 0.0, 12.3, 12.1, 11.9], "log10_prefactor": 12.0}, {"step": "Ni* → Ni(s)", "reaction_energy_eV": {"rev-vdW-DF2": -0.96, "r²SCAN+rVV10": -1.2, "optB88-vdW": -0.92, "RPBE": -0.87}}, {"step": "5/2 NiAl(s) → 1/2 Ni5Al3(s) + Al*", "times": "3/5", "reaction_energy_eV": {"rev-vdW-DF2": 1.19, "r²SCAN+rVV10": 1.42, "optB88-vdW": 1.12, "RPBE": 1.33}}, {"step": "1/3 Ni(s) + Al* → 1/3 NiAl3(s)", "times": "3", "reaction_energy_eV": {"rev-vdW-DF2": -0.74, "r²SCAN+rVV10": -0.82, "optB88-vdW": -0.7, "RPBE": -0.86}}, {"step": "5/12 NiAl3(s) → 1/12 Ni5Al3(s) + Al*", "times": "12/5", "reaction_energy_eV": {"rev-vdW-DF2": 0.5, "r²SCAN+rVV10": 0.59, "optB88-vdW": 0.46, "RPBE": 0.63}}]}, {"dose": "AlI3", "sum": "1/2 Ni5Al3(s) + AlI3(g) → 5/2 NiAl(s) + 13/10 I2(g) + 2/5 I*", "steps": [{"step": "AlI3(g) → AlI3*", "rev-vdW-DF2": [-2.06, 0.0, 4.6, 4.6, 4.5], "r²SCAN+rVV10": [-2.22, 0.0, 4.4, 4.6, 4.5], "optB88-vdW": [-2.06, 0.0, 4.6, 4.6, 4.5], "RPBE": [-0.83, 0.0, 4.6, 4.6, 4.5]}, {"step": "AlI3* → AlI2* + I*, with no saddle by assumption", "note": "Many starts of AlI3* fell apart as they relaxed on the learned potential PET-MAD, so the simulation lets it split and rejoin with no saddle, beside any path that has one. DFT didn't test that.", "reaction_energy_eV": {"rev-vdW-DF2": -0.26, "r²SCAN+rVV10": -0.41, "optB88-vdW": -0.18, "RPBE": -0.27}}, {"step": "AlI2* → AlI* + I*", "rev-vdW-DF2": [-0.11, 0.09, 11.2, 11.4, 11.5], "r²SCAN+rVV10": [-0.24, 0.07, 11.5, 11.6, 11.7], "optB88-vdW": [-0.03, 0.12, 10.9, 11.1, 11.3], "RPBE": [-0.08, 0.12, 11.0, 11.2, 11.3], "bonds_at_the_saddle": "Al–I 2.90 Å", "log10_prefactor": 12.2}, {"step": "AlI* → Al* + I*", "rev-vdW-DF2": [0.5, 0.65, 5.7, 6.9, 7.7], "r²SCAN+rVV10": [0.57, 0.8, 4.0, 5.5, 6.5], "optB88-vdW": [0.56, 0.68, 5.4, 6.6, 7.5], "RPBE": [0.87, 0.96, 2.3, 4.1, 5.3], "bonds_at_the_saddle": "Al–I 2.98 Å", "log10_prefactor": 12.6}, {"step": "1/2 Ni5Al3(s) + Al* → 5/2 NiAl(s)", "reaction_energy_eV": {"rev-vdW-DF2": -1.19, "r²SCAN+rVV10": -1.42, "optB88-vdW": -1.12, "RPBE": -1.33}}, {"step": "2 I* → I2(g)", "times": "13/10", "note": "No minimum was found for I2*, whose pieces stand for it.", "rev-vdW-DF2": [3.24, 3.24, -18.4, -12.6, -8.5], "r²SCAN+rVV10": [3.71, 3.71, -23.4, -16.7, -12.0], "optB88-vdW": [3.15, 3.15, -17.5, -11.8, -7.8], "RPBE": [2.29, 2.29, -8.3, -4.2, -1.3], "log10_prefactor": 15.9}]}, {"dose": "H2", "sum": "CCHCHCHC* + 7/2 H2(g) + 6/5 C2* + 3/5 C* + 2/5 I* → 8/5 CpH(g) + 2/5 HI(g)", "steps": [{"step": "CCHCHCHC* → cyclo[CCCHCHCH]*", "rev-vdW-DF2": [0.09, 0.79, 4.8, 6.2, 7.3], "r²SCAN+rVV10": [0.18, 0.94, 3.2, 4.9, 6.2], "optB88-vdW": [0.06, 0.76, 5.1, 6.5, 7.5], "RPBE": [0.02, 0.79, 4.7, 6.2, 7.2], "bonds_at_the_saddle": "C–C 2.06 Å", "log10_prefactor": 13.2}, {"step": "H2(g) → H2*", "times": "7/2", "rev-vdW-DF2": [-0.04, 0.0, 5.8, 5.7, 5.7], "r²SCAN+rVV10": [-0.04, 0.0, 5.8, 5.7, 5.7], "optB88-vdW": [-0.05, 0.0, 5.8, 5.7, 5.7], "RPBE": [0.01, 0.01, 5.8, 5.7, 5.7]}, {"step": "H2* → 2 H*", "times": "7/2", "note": "Its top is the highest of several saddles.", "rev-vdW-DF2": [-0.57, 0.21, 8.8, 9.0, 9.2], "r²SCAN+rVV10": [-0.86, 0.01, 10.9, 10.8, 10.7], "optB88-vdW": [-0.44, 0.33, 7.5, 8.0, 8.3], "RPBE": [-0.36, 0.38, 6.9, 7.5, 7.9], "bonds_at_the_saddle": "H–H 1.26 Å", "log10_prefactor": 10.9}, {"step": "cyclo[CCCHCHCH]* + H* → cyclo[CCHCHCHCH]*", "rev-vdW-DF2": [-0.14, 0.56, 6.8, 7.9, 8.7], "r²SCAN+rVV10": [0.0, 0.71, 5.3, 6.6, 7.6], "optB88-vdW": [-0.15, 0.54, 7.1, 8.2, 8.9], "RPBE": [-0.01, 0.65, 6.0, 7.2, 8.1], "bonds_at_the_saddle": "C–H 1.69 Å", "log10_prefactor": 12.9}, {"step": "C2* + H* → CHC*", "times": "6/5", "rev-vdW-DF2": [-0.31, 0.98, 2.7, 4.6, 5.8], "r²SCAN+rVV10": [-0.23, 1.06, 1.9, 3.9, 5.2], "optB88-vdW": [-0.3, 1.0, 2.6, 4.4, 5.7], "RPBE": [-0.36, 0.97, 2.9, 4.7, 6.0], "bonds_at_the_saddle": "C–H 1.44 Å", "log10_prefactor": 13.2}, {"step": "CHC* + H* → C2H2*", "times": "3/5", "rev-vdW-DF2": [-0.48, 0.95, 3.0, 4.8, 6.0], "r²SCAN+rVV10": [-0.38, 1.12, 1.2, 3.3, 4.8], "optB88-vdW": [-0.51, 0.96, 2.9, 4.7, 6.0], "RPBE": [-0.63, 0.92, 3.3, 5.0, 6.2], "bonds_at_the_saddle": "C–H 1.53 Å", "log10_prefactor": 13.1}, {"step": "C* + H* → CH*", "times": "3/5", "rev-vdW-DF2": [-0.27, 0.87, 4.1, 5.8, 6.9], "r²SCAN+rVV10": [-0.14, 0.96, 3.2, 5.0, 6.3], "optB88-vdW": [-0.32, 0.88, 4.0, 5.7, 6.8], "RPBE": [-0.41, 0.87, 4.2, 5.8, 7.0], "bonds_at_the_saddle": "C–H 1.72 Å", "log10_prefactor": 13.4}, {"step": "C2H2* + CH* → CHCHCH*", "times": "3/5", "rev-vdW-DF2": [-0.06, 0.9, 3.2, 4.9, 6.1], "r²SCAN+rVV10": [0.0, 0.93, 2.9, 4.7, 5.9], "optB88-vdW": [-0.09, 0.97, 2.5, 4.4, 5.6], "RPBE": [0.0, 0.91, 3.2, 4.9, 6.1], "bonds_at_the_saddle": "C–C 1.90 Å", "log10_prefactor": 12.8}, {"step": "CHCHCH* + CHC* → CHCHCHCHC*", "times": "3/5", "rev-vdW-DF2": [-0.59, 0.7, 5.2, 6.6, 7.5], "r²SCAN+rVV10": [-0.44, 0.8, 4.2, 5.7, 6.7], "optB88-vdW": [-0.56, 0.75, 4.8, 6.2, 7.2], "RPBE": [-0.95, 0.6, 6.4, 7.5, 8.3], "bonds_at_the_saddle": "C–C 2.16 Å", "log10_prefactor": 12.7}, {"step": "CHCHCHCHC* → cyclo[CCHCHCHCH]*", "times": "3/5", "rev-vdW-DF2": [-0.27, 0.89, 3.1, 4.8, 6.0], "r²SCAN+rVV10": [-0.12, 1.04, 1.6, 3.5, 4.9], "optB88-vdW": [-0.27, 0.92, 2.9, 4.6, 5.8], "RPBE": [-0.19, 1.03, 1.7, 3.6, 5.0], "bonds_at_the_saddle": "C–C 2.08 Å", "log10_prefactor": 12.6}, {"step": "cyclo[CCHCHCHCH]* + H* → (Cp)*", "times": "8/5", "rev-vdW-DF2": [-0.32, 0.75, 6.2, 7.6, 8.6], "r²SCAN+rVV10": [-0.31, 0.82, 5.4, 7.0, 8.1], "optB88-vdW": [-0.28, 0.72, 6.5, 7.9, 8.8], "RPBE": [-0.35, 0.54, 8.4, 9.4, 10.1], "bonds_at_the_saddle": "C–H 1.81 Å", "log10_prefactor": 14.2}, {"step": "(Cp)* + H* → CpH*", "times": "8/5", "rev-vdW-DF2": [0.25, 0.92, 4.5, 6.3, 7.5], "r²SCAN+rVV10": [0.38, 1.23, 1.2, 3.5, 5.1], "optB88-vdW": [0.22, 0.76, 6.3, 7.7, 8.7], "RPBE": [0.1, 0.58, 8.2, 9.3, 10.1], "bonds_at_the_saddle": "C–H 1.57 Å", "log10_prefactor": 14.4}, {"step": "CpH* → CpH(g)", "times": "8/5", "rev-vdW-DF2": [0.67, 0.67, 11.1, 12.3, 13.0], "r²SCAN+rVV10": [0.94, 0.94, 8.3, 9.9, 11.1], "optB88-vdW": [0.52, 0.52, 12.7, 13.1, 13.1], "RPBE": [-0.51, 0.0, 13.0, 13.1, 13.1], "log10_prefactor": 18.2}, {"step": "H* + I* → HI*", "times": "2/5", "note": "Its lowest proposed path had no saddle. Any further barrier is the height of a pose on that path over the lowest one.", "rev-vdW-DF2": [1.55, 1.55, -2.6, 0.3, 2.3], "r²SCAN+rVV10": [1.88, 1.88, -6.0, -2.6, -0.1], "optB88-vdW": [1.45, 1.45, -1.5, 1.2, 3.0], "RPBE": [1.32, 1.35, -0.4, 2.1, 3.8], "log10_prefactor": 13.9}, {"step": "HI* → HI(g)", "times": "2/5", "rev-vdW-DF2": [0.36, 0.36, 10.2, 10.8, 11.2], "r²SCAN+rVV10": [0.37, 0.37, 10.1, 10.7, 11.1], "optB88-vdW": [0.4, 0.4, 9.8, 10.5, 10.9], "RPBE": [-0.03, 0.0, 13.0, 13.1, 13.1], "log10_prefactor": 14.0}]}]}, "competing_reactions": {"fastest_steps_of_each_reactant_and_ligand": {"Ni(CH2CHCH2)(Cp)*": [{"step": "Ni(CH2CHCH2)(Cp)* → Ni(CH2CHCH2)Cp(g)", "rev-vdW-DF2": [0.6, 0.6, 10.8, 11.7, 12.4], "r²SCAN+rVV10": [0.67, 0.67, 10.1, 11.2, 11.9], "optB88-vdW": [0.69, 0.69, 9.9, 10.9, 11.7], "RPBE": [-0.18, 0.0, 13.0, 13.1, 13.1], "log10_prefactor": 17.1}, {"step": "Ni(CH2CHCH2)(Cp)* → Ni(cyclo[CCHCHCHCH])(CH2CHCH2)* + H*", "values": "as above"}, {"step": "Ni(CH2CHCH2)(Cp)* → Ni(CH2CHCH)(Cp)* + H*", "rev-vdW-DF2": [-0.91, 0.97, 3.6, 5.1, 6.1], "r²SCAN+rVV10": [-1.22, 0.89, 4.4, 5.7, 6.7], "optB88-vdW": [-0.7, 1.06, 2.6, 4.2, 5.4], "RPBE": [-0.02, 1.39, -0.9, 1.3, 2.9], "bonds_at_the_saddle": "C–H 1.67 Å", "log10_prefactor": 13.6}], "AlI3*": [{"step": "AlI3* → AlI2* + I*", "rev-vdW-DF2": [-0.26, 0.0, 13.0, 13.1, 13.1], "r²SCAN+rVV10": [-0.41, 0.0, 13.0, 13.1, 13.1], "optB88-vdW": [-0.18, 0.0, 12.9, 12.8, 12.7], "RPBE": [-0.27, 0.0, 13.0, 13.1, 13.0], "bonds_at_the_saddle": "Al–I 4.35 Å", "log10_prefactor": 13.1}, {"step": "AlI3* → AlI3(g)", "rev-vdW-DF2": [2.06, 2.06, -4.2, -0.6, 1.9], "r²SCAN+rVV10": [2.22, 2.22, -5.9, -2.0, 0.7], "optB88-vdW": [2.06, 2.06, -4.2, -0.6, 1.9], "RPBE": [0.83, 0.83, 8.9, 10.2, 11.1], "log10_prefactor": 17.5}], "H2*": [{"step": "H2* → H2(g)", "values": "as above"}, {"step": "H2* → 2 H*", "values": "as above"}], "CH2CHCH2*": [{"step": "CH2CHCH2* → CH2CHCH* + H*", "rev-vdW-DF2": [0.18, 0.87, 4.7, 6.0, 7.0], "r²SCAN+rVV10": [0.0, 0.78, 5.6, 6.8, 7.7], "optB88-vdW": [0.27, 0.97, 3.6, 5.2, 6.2], "RPBE": [0.43, 1.09, 2.3, 4.1, 5.3], "bonds_at_the_saddle": "C–H 1.79 Å", "log10_prefactor": 13.7}], "(Cp)*": [{"step": "(Cp)* → cyclo[CCHCHCHCH]* + H*", "rev-vdW-DF2": [0.32, 1.06, 4.3, 6.1, 7.4], "r²SCAN+rVV10": [0.31, 1.13, 3.6, 5.5, 6.9], "optB88-vdW": [0.28, 1.0, 5.0, 6.7, 7.9], "RPBE": [0.35, 0.89, 6.2, 7.7, 8.7], "bonds_at_the_saddle": "C–H 1.81 Å", "log10_prefactor": 15.5}]}, "the_precursor_alone": {"about": "One dose and purge of the precursor on the clean face at 400 °C, in rev-vdW-DF2's simulation.", "gases_given_off_less_taken_up_per_nm2": {"H2(g)": 1.9, "Ni(CH2CHCH2)Cp(g)": -0.48}, "left_on_each_nm2": {"C2*": 1.0, "CCHCHCHC*": 0.28, "C*": 0.24}, "one_of_its_routes": "3/2 NiAl(s) + Ni(CH2CHCH2)Cp(g) → 1/2 Ni5Al3(s) + CCHCHCHC* + 7/2 H2(g) + 3/2 C2*", "steps": [{"step": "Ni(CH2CHCH2)Cp(g) → Ni(CH2CHCH2)(Cp)*", "values": "as above"}, {"step": "Ni(CH2CHCH2)(Cp)* → Ni(cyclo[CCHCHCHCH])(CH2CHCH2)* + H*", "values": "as above"}, {"step": "Ni(cyclo[CCHCHCHCH])(CH2CHCH2)* → Ni(CH2CHCH2)* + cyclo[CCHCHCHCH]*", "values": "as above"}, {"step": "cyclo[CCHCHCHCH]* → cyclo[CCCHCHCH]* + H*", "values": "as above"}, {"step": "cyclo[CCCHCHCH]* → CCHCHCHC*", "values": "as above"}, {"step": "Ni(CH2CHCH2)* → Ni(CH2CHCH)* + H*", "values": "as above"}, {"step": "Ni(CH2CHCH)* → Ni* + CH2CHCH*", "values": "as above"}, {"step": "CH2CHCH* → CHCHCH* + H*", "values": "as above"}, {"step": "CHCHCH* → C2H2* + CH*", "values": "as above"}, {"step": "C2H2* → CHC* + H*", "values": "as above"}, {"step": "CHC* → C2* + H*", "values": "as above"}, {"step": "CH* → C* + H*", "values": "as above"}, {"step": "2 C* → C2*", "times": "1/2", "rev-vdW-DF2": [-0.28, 1.66, -4.2, -1.1, 1.0], "r²SCAN+rVV10": [-0.2, 1.82, -5.9, -2.5, -0.2], "optB88-vdW": [-0.33, 1.68, -4.5, -1.4, 0.8], "RPBE": [-0.38, 1.75, -5.2, -2.0, 0.3], "bonds_at_the_saddle": "C–C 2.00 Å", "log10_prefactor": 13.4}, {"step": "2 H* → H2*", "times": "7/2", "values": "as above"}, {"step": "H2* → H2(g)", "times": "7/2", "values": "as above"}, {"step": "Ni* → Ni(s)", "values": "as above"}, {"step": "5/2 NiAl(s) → 1/2 Ni5Al3(s) + Al*", "times": "3/5", "values": "as above"}, {"step": "2/3 Ni(s) + Al* → 1/3 Ni2Al3(s)", "times": "3/2", "reaction_energy_eV": {"rev-vdW-DF2": -1.22, "r²SCAN+rVV10": -1.33, "optB88-vdW": -1.2, "RPBE": -1.33}}, {"step": "5/9 Ni2Al3(s) → 2/9 Ni5Al3(s) + Al*", "times": "9/10", "reaction_energy_eV": {"rev-vdW-DF2": 0.91, "r²SCAN+rVV10": 1.05, "optB88-vdW": 0.9, "RPBE": 1.02}}]}, "by_thermodynamics": {"about": "Each reactant's most favourable overall reaction by itself or with the film, whatever its rate, among the calculated solids and this network's gases, by rev-vdW-DF2's free energy at 300 °C.", "Ni(CH2CHCH2)Cp": {"reaction": "3/2 NiAl(s) + Ni(CH2CHCH2)Cp(g) → 1/2 Ni5Al3(s) + 11/2 C(s) + 5/2 CH4(g)", "electronic energy, and free energy at 200, 300 and 400 °C with each gas at 1 bar, in eV": {"rev-vdW-DF2": [-4.69, -5.39, -5.53, -5.65], "r²SCAN+rVV10": [-4.73, -5.43, -5.56, -5.68], "optB88-vdW": [-4.82, -5.52, -5.65, -5.78], "RPBE": [-3.86, -4.56, -4.69, -4.82]}, "agreement": "The functionals agree on the sign at 300 °C, where they differ by up to 0.96 eV, or 18% of its mean size."}, "AlI3": "none", "H2": "none"}, "decomposition_in_the_gas": {"method": "Single points in Gaussian bases in our DFT code, on PBE0-D3(BJ) structures, for the single steps that a search with the learned potential OrbMol-v2 found likeliest. Saddles have transition-state theory's rates, and bonds that break without one a ceiling, from rejoining at every collision. The rates are for 10 Pa of the vapour in 100 Pa of N2, and are forward ones alone, so less is lost where the products rejoin. Surfaces, chains and routes of several steps aren't counted, and can be far faster. Against 5 measured rates of silanes' and aluminium alkyls' eliminations at high pressure, the rates were off by a mean factor of 18.1 in ωB97M-V, 19.8 in PBE0-D3(BJ) and 86.0 in r²SCAN-D4. As free-energy barriers, in ωB97M-V, 8 differences between them of over 0.2 eV (0.68 on average) were 29% off, and 100% had the right sign. So ωB97M-V missed our pass mark (tenfold, with differences under 50% off and 85% right in sign). No transition metal's rate was checked, nor the slowing at low pressure. These rates aren't in the simulation.", "Ni(CH2CHCH2)Cp": {"fastest_at_400_°C": "Ni(CH2CHCH2)Cp → NiHCp + CH2CCH2", "doubts": ["Some of these results are doubtful; see the notes after them."], "log10 of a ceiling on the calculated channels' forward rate per second at 200, 300 and 400 °C": {"ωB97M-V": [-7.3, -2.6, 0.7], "PBE0-D3(BJ)": [-8.6, -3.6, -0.2], "r²SCAN-D4": [-12.4, -6.8, -2.9], "ωB97M(2)": [-23.1, -15.6, -10.4], "CCSD(T)": [-15.0, -8.9, -4.7]}, "notes_on_the_results": {"doubts": ["The fastest channel, Ni(CH2CHCH2)Cp → NiHCp + CH2CCH2, needs a change of spin, so its real rate may be lower by many powers of ten.", "ωB97M-V's energy of Ni(CH2CHCH2)Cp → NiHCp + CH2CCH2 is 70 kJ/mol below CCSD(T)'s 337 (both electronic), so the main value is unsure.", "The energy of Ni(CH2CHCH2)Cp → NiHCp + CH2CCH2 by ωB97M(2) lies 97 kJ/mol outside the other functionals' 267 to 313 (all electronic). Either side may be wrong."]}}, "AlI3": {"fastest_at_400_°C": "AlI3 → AlI2 + I", "log10 of a ceiling on the calculated channels' forward rate per second at 200, 300 and 400 °C": {"ωB97M-V": [-21.0, -15.3, -11.3], "PBE0-D3(BJ)": [-20.9, -15.2, -11.2], "r²SCAN-D4": [-20.4, -14.8, -10.9], "ωB97M(2)": [-22.0, -16.1, -12.0], "CCSD(T)": [-21.9, -16.1, -12.0]}, "notes_on_the_results": {"doubts": ["The splitting of Al2I6 isn't counted as decomposition. In ωB97M-V, 14.1% of the formula units in 10 Pa are single AlI3 at 100 °C, and 100% at 400 °C. The total lacks their reactions with each other, and the oligomers' own channels."]}}, "H2": {"fastest_at_400_°C": "H2 → 2 H", "log10 of a ceiling on the calculated channels' forward rate per second at 200, 300 and 400 °C": {"ωB97M-V": [-39.8, -31.6, -25.8], "PBE0-D3(BJ)": [-38.0, -30.1, -24.5], "r²SCAN-D4": [-39.4, -31.3, -25.6], "ωB97M(2)": [-39.8, -31.6, -25.8], "CCSD(T)": [-40.2, -31.9, -26.1]}}}}, "simulated_growth": {"about": "Simulated every 25 °C. Growth is the metal's atoms a nm² in the last cycle, and counts from 0.15. It's unlimited, as in chemical vapour deposition, if it's over 30 or if a dose of the precursor by itself still deposits over a quarter as much after 200 to 1,900 s of it, on the shared steps, which lack any traps or routes that this cycle's add. That deposit may then still be changing, by tenfold or more. What one reactant deposits otherwise is named at about that share, and etching is a net loss of the metal. Such rates assume an endless supply of gas. Self-limited growth needn't be saturated, since the cycle may clear the residues that stop a reactant by itself. A window is where growth is self-limited, the metal's share of the deposit is within 9 at.% of the film's, the precursor doesn't go on depositing with its residues, and no foreign solid is named. One is named only if it's favoured at the end of every dose (in unlimited growth, of the precursor's), among the elements and the incomplete set of compounds, nearly all binary, that were calculated. The face also has to hold over one atom a nm² of each of its foreign elements, even if only in whole ligands, so a solid may be favoured within a window too. Of several, the one that gains most for each of its atoms is named, though another may be more stable. All four functionals put every checked deposition from a halide, a carbonyl or RuO4 too far uphill, by about half of its enthalpy's mean size, so a lack of growth, or etching, may be false even where they agree.", "doubt": "The precursor's carbon has no sink in the model's main runs, so any that stays shuts the face, and limits the growth by assumption. A lack of deposition by the precursor alone, or a window's upper end, is therefore no sign that it's stable. In the other limit, if its carbon can also become graphite with no barrier, which may be too easy, the precursor alone first goes on depositing at 400 °C in rev-vdW-DF2. Only bare C atoms and chains become graphite, so any other fragments can jam the face, and delay that by over 100 K.", "rev-vdW-DF2": {"°C": [100, 150, 200, 250, 300, 350, 400], "Ni in a cycle": [0.037, 0.36, 0.43, 0.48], "Al in a cycle": [0, 0.0054, 0.038, 0.25, 0.44], "Ni from the precursor alone, with no sink for its carbon": [0.0095, 0, 0, 0, 0, 0, 0], "Ni from the precursor alone, if its residues can form solids, and its carbon graphite, with no barrier": [0.0098, 0.0072, 0, 0, 0, 0.043, 0.43], "still_changing_in_the_last_cycle": "150 to 250 °C", "earlier_cycles_that_did_grow_where_the_last_doesn't,_if_ten_or_more": {"150 °C": 22, "175 °C": 60, "200 °C": 73, "225 °C": 75}, "C left in broken ligands by its first dose": [0.6, 1.1, 1.9, 2.5, 2.9, 3.4, 3.9], "at_225_°C_where_the_cycles_give_no_growth": {"left_on_each_nm2": {"I*": 6.2, "Ni(Cp)*": 0.77}, "most_limiting_step": "Ni(CH2CHCH2)(Cp)* → Ni(cyclo[CCHCHCHCH])(CH2CHCH2)* + H*, in the dose and purge of Ni(CH2CHCH2)Cp. Its barrier on the bare face is 0.79 eV. Made ten times faster both ways, it raises the growth a few cycles later from 0.11 to 0.25, the most of 24 tried that pile up no residue. Over the last 20 of 200 more cycles the mean growth is 0.27 with that haste, and 0.043 without."}}, "r²SCAN+rVV10": {"outcomes": {"50 to 100 °C": "no growth of NiAl, with solid C favoured", "125 to 250 °C": "self-limited growth, off the film's composition, with solid C favoured", "275 °C": "self-limited growth, off the film's composition", "300 °C": "self-limited growth, off the film's composition, with solid C favoured", "325 °C": "self-limited growth, off the film's composition", "350 to 650 °C": "self-limited growth"}, "°C": [100, 150, 200, 250, 300, 350, 400], "Ni in a cycle": [0.037, 0.62, 0.86, 1.0], "Al in a cycle": [0, 0, 0, 0.026, 0.22, 0.62, 0.9], "Ni from the precursor alone, with no sink for its carbon": [0.007, 0, 0, 0, 0, 0, 0], "Ni from the precursor alone, if its residues can form solids, and its carbon graphite, with no barrier": [0.007, 0, 0, 0, 0, 0.084, 0.72], "still_changing_in_the_last_cycle": "150 to 275 °C", "C left in broken ligands by its first dose": [5.6, 7.0, 6.4, 6.1, 6.3, 6.9, 8.0], "at_100_°C_where_the_cycles_give_no_growth": {"left_on_each_nm2": {"I*": 6.4, "Ni(CH2CHCH2)*": 1.6, "CCHCHCHC*": 0.92, "C2H2*": 0.51}, "most_limiting_step": "Ni(CH2CHCH)* → Ni* + CH2CHCH*, in the dose and purge of AlI3. Its barrier on the bare face is 1.04 eV. Made ten times faster both ways, it raises the growth a few cycles later from 0.037 to 0.11, the most of 23 tried that pile up no residue. Over the last 20 of 200 more cycles the mean growth is 0.076 with that haste, and 0.037 without. It makes a bare adatom, which real growth may not need."}}, "optB88-vdW": {"outcomes": {"50 to 250 °C": "no growth of NiAl, with solid C favoured", "275 °C": "self-limited growth, off the film's composition, with solid C favoured", "300 to 325 °C": "self-limited growth, off the film's composition", "350 to 450 °C": "self-limited growth", "475 to 600 °C": "self-limited growth, off the film's composition", "625 °C": "self-limited growth, off the film's composition; a dose converts or removes nearly all of the main solid within reach, so the amounts may depend on that assumed depth", "650 °C": "no growth of NiAl; a dose converts or removes nearly all of the main solid within reach, so the amounts may depend on that assumed depth"}, "°C": [100, 150, 200, 250, 300, 350, 400], "Ni in a cycle": [0, 0.053, 0.32, 0.43], "Al in a cycle": [0, 0, 0.021, 0.19, 0.32, 0.38], "Ni from the precursor alone, with no sink for its carbon": [0, 0.014, 0, 0, 0, 0, 0], "Ni from the precursor alone, if its residues can form solids, and its carbon graphite, with no barrier": [0, 0.015, 0.011, 0.0059, 0, 0.007, 0.068], "still_changing_in_the_last_cycle": "200 to 250 °C", "earlier_cycles_that_did_grow_where_the_last_doesn't,_if_ten_or_more": {"200 °C": 22, "225 °C": 62, "250 °C": 91}, "C left in broken ligands by its first dose": [0.43, 0.66, 1.2, 2.0, 2.6, 3.1, 3.4], "at_250_°C_where_the_cycles_give_no_growth": {"left_on_each_nm2": {"I*": 4.3, "Ni(Cp)*": 0.65}, "most_limiting_step": "Ni(CH2CHCH2)(Cp)* → Ni(cyclo[CCHCHCHCH])(CH2CHCH2)* + H*, in the dose and purge of Ni(CH2CHCH2)Cp. Its barrier on the bare face is 0.89 eV. Made ten times faster both ways, it raises the growth a few cycles later from 0.14 to 0.39, the most of 27 tried that pile up no residue. Over the last 20 of 200 more cycles the mean growth is 0.5 with that haste, and 0.13 without."}}, "RPBE": {"outcomes": {"50 to 450 °C": "no growth of NiAl", "475 to 525 °C": "etching", "550 to 650 °C": "etching; a dose converts or removes nearly all of the main solid within reach, so the amounts may depend on that assumed depth"}, "°C": [100, 150, 200, 250, 300, 350, 400], "Ni in a cycle": [0, 0, 0, 0, 0, 0, 0], "Al in a cycle": [0, 0, 0, 0, 0, 0, 0], "Ni from the precursor alone, with no sink for its carbon": [0, 0, 0, 0, 0, 0, 0], "Ni from the precursor alone, if its residues can form solids, and its carbon graphite, with no barrier": [0, 0, 0, 0, 0, 0, 0], "C left in broken ligands by its first dose": [0, 0, 0, 0, 0, 0, 0], "at_400_°C_where_the_cycles_give_no_growth": {"left_on_each_nm2": {"Ni*": 0.072}}}, "rev-vdW-DF2, if every adsorbate crowds every other": {"50 to 350 °C": "no growth of NiAl", "375 to 650 °C": "self-limited growth"}, "rev-vdW-DF2, if a metal atom can join or leave the film with one halogen, as at a kink": {"50 to 225 °C": "no growth of NiAl, with solid C favoured", "250 to 275 °C": "self-limited growth, with solid C favoured", "300 to 650 °C": "self-limited growth"}}, "one_simulated_cycle": {"about": "Cycle 8 of rev-vdW-DF2's simulation at 350 °C, on each nm². Only the largest amounts are given.", "doses": [{"dose": "Ni(CH2CHCH2)Cp", "gases_given_off_less_taken_up": {"H2(g)": 1.5, "Ni(CH2CHCH2)Cp(g)": -0.43}, "left_after_its_purge": {"I*": 3.7, "C2*": 0.54, "CCHCHCHC*": 0.36, "C*": 0.26}, "change_in_solids": {"NiAl(s)": -0.61, "Ni5Al3(s)": 0.2}}, {"dose": "AlI3", "gases_given_off_less_taken_up": {"AlI3(g)": -0.42, "I2(g)": 0.32, "H2(g)": 0.043, "AlI(g)": 0.026, "HI(g)": 0.026, "I(g)": 0.012}, "left_after_its_purge": {"I*": 4.3, "C2*": 0.65, "CCHCHCHC*": 0.34, "C*": 0.2}, "change_in_solids": {"NiAl(s)": 0.95, "Ni5Al3(s)": -0.19}}, {"dose": "H2", "gases_given_off_less_taken_up": {"H2(g)": -1.8, "CpH(g)": 0.65, "HI(g)": 0.55, "C2H2(g)": 0.037, "CH4(g)": 0.025, "C2H4(g)": 0.023, "CH3CCH(g)": 0.011}, "left_after_its_purge": {"I*": 3.7}, "change_in_solids": {}}]}, "simulated_window_up_to_400_°C": {"rev-vdW-DF2": "300 to 400 °C", "r²SCAN+rVV10": "350 to 400 °C", "optB88-vdW": "350 to 400 °C", "RPBE": "none", "agreement": "The functionals disagree on whether there is one.", "rev-vdW-DF2, if every adsorbate crowds every other": "375 to 400 °C", "rev-vdW-DF2, if the steps whose tops weren't found have no barrier": "300 to 400 °C", "rev-vdW-DF2, if a metal atom can join or leave the film with one halogen, as at a kink": "300 to 400 °C", "what the precursor's own deposition leaves of each window if its carbon can also become graphite with no barrier": {"rev-vdW-DF2": "300 to 375 °C", "r²SCAN+rVV10": "350 °C", "optB88-vdW": "350 to 400 °C"}, "caveat": "Within rev-vdW-DF2's window, a long dose of the precursor by itself favours solid C. It might go on decomposing on that solid, which the model can't show, so a real window may end far lower.", "solids_within_a_cycle": "At 350 °C rev-vdW-DF2 favours solid C after Ni(CH2CHCH2)Cp, by 0.77 eV an atom; and C after AlI3, by 0.74 eV an atom. The model keeps such atoms on top, for another dose to remove, so a real film may be less pure, or that solid.", "self-limited growth, without the window's other conditions": {"rev-vdW-DF2": "250 to 400 °C", "r²SCAN+rVV10": "125 to 400 °C", "optB88-vdW": "275 to 400 °C", "RPBE": "none"}}}